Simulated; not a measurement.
{"formula": "Zr5N6", "space_group": "C2/m", "property": "pair of antisites", "of": {"defect": "N and Zr on each other's sites", "ends_as": "another defect, in which an exchanged atom lies far from the site that it was given", "charge": 0}, "method": {"name": "r²SCAN supercell, relaxed in a fixed cell", "program": "dft", "known_error": "It wasn't checked against measurement; in our tests larger cells changed it by up to 0.52 eV, and may change it by more where the two atoms aren't neighbours or leave their sites."}, "notes": ["Two nearby atoms of unlike elements, from among N and Zr, were exchanged in a supercell of 66 atoms that repeats every 9.7 Å, and all atoms were relaxed in the fixed cell.", "An element's sites are numbered in the order in which the structure lists them."], "caution": "Some of these results are doubtful; see the notes after them.", "values": {"energy_to_exchange_two_nearby_atoms_eV": 5.62}, "structure": {"cell": {"a": 5.59, "b": 9.662, "c": 5.563, "beta": 109.37}, "sites": [["Zr", "2a", 0, 0, 0], ["Zr", "4g", 0, 0.34, 0], ["Zr", "4h", 0, 0.167, 0.5], ["N", "4i", 0.2356, 0, 0.7567], ["N", "8j", 0.2366, 0.175, 0.2395]], "relaxed_in": "r²SCAN", "starting_structure": "a calculated one from the Alexandria database"}, "ground_state": {"method": "r²SCAN", "program": "dft", "energy_above_hull_meV_per_atom": 28, "magnetic_order": "none"}, "notes_on_the_results": {"notes": ["The cheapest pair that stays exchanged is N2–Zr1 (2.28 Å), whose exchange takes 5.62 eV.", "The exchanged Zr ends 2.2 Å and the exchanged N ends 1.4 Å from the site that it was given, so the energy is that of what the swap turns into, and not of a plain pair of antisites. The distances that shorten by 0.4 Å or more, to under 3.6 Å, are 1 N–Zr from 3.22 to 2.08 Å, 1 Zr–Zr from 4.01 to 3.03 Å, 1 Zr–Zr from 3.97 to 3.18 Å, 3 N–Zr from 3.37 to 2.29 Å, 3 Zr–Zr from 5.18 to 3.35 Å, 1 Zr–Zr from 3.99 to 3.31 Å and 8 more, which may include new bonds. In all, 1 N and 1 Zr move by 1.4 to 2.2 Å.", "The final run's finer k-points lowered the swap's energy by 0.15 eV, which is included. A learned potential (PET-OMat) gave DFT its first guesses, and found no other low minimum by pushing the atoms around this pair, leaving aside any in which it goes back. Also relaxed: N1–Zr1 (4.03 Å), 0.28 eV higher; N1–Zr1 (3.97 Å) from its first guess, 0.30 eV higher; N2–Zr3 (4.03 Å) from a pushed guess, 0.56 eV higher; N1–Zr1 (3.97 Å) from a pushed guess, 0.56 eV higher; N1–Zr3 (4.00 Å) from a pushed guess, 0.60 eV higher; N2–Zr3 (4.01 Å), 0.65 eV higher; N1–Zr3 (4.00 Å) from its first guess, 0.65 eV higher; N2–Zr3 (4.03 Å) from its first guess, 0.89 eV higher; N2–Zr3 (3.88 Å), 1.15 eV higher; N2–Zr2 (2.29 Å), 1.29 eV higher. Part of that comparison is only on the relaxation's coarser k-points. N1–Zr1 (2.18 Å), N1–Zr3 (2.26 Å), N2–Zr3 (2.26 Å), N2–Zr3 (2.28 Å), N1–Zr2 (2.25 Å) and N2–Zr2 (2.21 Å) don't count, since on relaxing one of the two atoms goes back to its own site. But the exchange of N1–Zr3 (2.26 Å) then leaves another defect, with an atom of Zr 3.2 Å from the nearest Zr site. That takes only about 0.5 eV, on the relaxation's k-points and with no further check, so the crystal may disorder more easily than its swap suggests. Further pairs were relaxed only with that potential, which puts N1–Zr2 (3.94 Å), N2–Zr2 (3.97 Å), N2–Zr2 (3.99 Å) and N2–Zr2 (3.89 Å) higher, though it can misrank them. The relaxation kept any symmetry that the pair has, which may be all that stops its atoms from going back."]}, "run_times": {"this_property": ["The learned potential PET-OMat, relaxations of a supercell with an antisite pair, 2 runs (66 atoms): 56 s (10 defect positions) and 59 s (8 defect positions) on 16 vCPUs (Intel Xeon).", "r²SCAN relaxation in a fixed cell, 21 runs (66 atoms, 3×3×3 k-mesh): from 26 s (5 steps) to 11 min (21 steps) on 16 vCPUs, summing to 63 min.", "r²SCAN single point, 41 runs (66 atoms): from 38 s to 4.9 min (both of those: 3×3×3 k-mesh, spin-polarised) on 16 vCPUs, summing to 63 min.", "r²SCAN single point, 2 runs (11 atoms): 12 s (162 k-points) and 54 s (1,080 k-points) on 4 vCPUs (Intel Xeon 6975P-C).", "Together these used 34 vCPU-hours.", "Its runs, timed or not, include those on the perfect crystal."]}}